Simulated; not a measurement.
{"formula": "Na6MnI2Br6", "space_group": "Fm-3m", "property": "band gap", "method": {"name": "HSE06, without phonons or spin–orbit coupling, but for the values that name the coupling", "program": "dft"}, "notes": ["Whether the gap is direct is judged in the zone of the magnetic cell, which is twice as large as the crystal's primitive cell and folds its bands.", "Excitations within a partly filled d shell can absorb light far below this gap.", "That is with the moments along c, and is only an estimate, since a magnet's band edges may be other states in the two methods.", "The remaining notes are on the crystal's structure and ground state.", "r²SCAN+U+rVV10 can choose the wrong magnetic order, or give one to a crystal that really has none."], "caution": "The crystal's structure or ground state is in some doubt; see the notes after the results.", "structure": {"cell": {"a": 12.069}, "sites": [["Na", "24d", 0, 0.25, 0.25], ["Mn", "4a", 0, 0, 0], ["I", "8c", 0.25, 0.25, 0.25], ["Br", "24e", 0.2272, 0, 0]], "relaxed_in": "r²SCAN+U+rVV10 (U = 1.7 eV on Mn)", "starting_structure": "a calculated one, made by putting other elements into a structure from the Materials Project or the Crystallography Open Database and relaxing it with the learned potential PET-OMat"}, "values": {"band_gap_eV": 4.78, "gap_type": "direct", "least_direct_gap_eV": 4.78, "band_gap_with_spin_orbit_eV": 4.76, "sizes_of_the_largest_moments_within_atomic_spheres_μB": {"Mn": 4.6}}, "ground_state": {"method": "r²SCAN+U+rVV10", "program": "dft", "energy_above_hull_meV_per_atom": 33, "band_gap_eV": 4.22, "band_gap_with_spin_orbit_eV": 4.2, "magnetic_order": "antiferromagnetic", "kind_of_order_is_decided_in_this_method": false}, "notes_on_the_results": {"notes": ["The gap with spin–orbit coupling is HSE06's, less the 0.02 eV that the coupling takes from the gap in r²SCAN+U+rVV10 on this structure.", "The remaining notes are on the crystal's structure and ground state.", "The magnetic order is undecided, since the lowest states are too close to rank with confidence. The spins lie 8.5 Å or more apart and hardly couple, so they would be paramagnetic at all but the lowest temperatures.", "The gap depends on the order: in r²SCAN+U+rVV10 and on the same k-points, another state, with a net moment of 5.0 μB per formula unit, has a gap that is 0.16 eV narrower."], "on_the_method": {"known_error": "We have no test on such salts of divalent manganese, and in our tests on ten ionic halides without moments, to which it gave 4 to 6 eV, HSE06 was 1.1 to 2.6 eV narrower than the measured band gap."}}, "run_times": {"this_property": ["HSE06 single point with band energies (30 atoms, 8 k-points, bands at 3 k-points, spin-polarised): 52 s on 32 vCPUs (Intel Xeon)."]}}